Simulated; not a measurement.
{"about": "The threshold displacement energy is the least kinetic energy that one atom of a crystal has to be given for a defect to be left behind. It decides which ions and electrons damage the crystal in plasma etching, ion implantation and electron microscopy, and it depends strongly on the direction of the kick.", "case": "W, bonded to 6 Se, in WSe2 (2H structure), kicked in one direction (random direction 3, along [1 −0.71 −0.29 −0.73], 24° from pointing at a bonded neighbour)", "series": ["Displacing W, bonded to 6 Se, in WSe2 (2H structure), as the kick's direction (indexed in hexagonal axes) changes", "Displacing an atom A, bonded to 6 X, in crystals AX2 of the 2H structure, with the kick's direction fixed (random direction 3, along [1 −0.71 −0.29 −0.73], 24° from pointing at a bonded neighbour), as the crystal changes"], "method": "Born–Oppenheimer molecular dynamics in r²SCAN, in VASP (plane waves to 300 eV, the PAW files W_sv, Se, the Γ point alone, no spin, and Gaussian smearing of 0.1 eV), in a cell of 150 atoms at the lattice constants of r²SCAN+rVV10. One atom of the relaxed crystal is given the kick, and our own velocity Verlet integrator moves the atoms on VASP's forces. Friction on the half of the atoms that lie farthest from the kick stands in for the rest of the crystal. A trajectory ends once every atom is back on a site of its own element, though not necessarily its first one, or once the damage has stopped changing. What is left is then relaxed, and counts as damage if an atom is still out of place and the cell lies over 0.5 eV above the perfect one. The kick is raised in strides of 20%, or more while no atom gets far, and the first stride that leaves damage is halved. Where an atom first went over 1.8 bonds and came back, at under two thirds of the threshold, the kicks 9.5% on either side are tried too. This is the bulk crystal, in which the next layer stops an atom that would leave a monolayer.", "limits": "The nuclei are classical and start at rest, with no thermal or zero-point motion, which would blur the threshold. The electrons stay in their lowest state without spin, so excited states and doping play no part. The cell as a whole is neutral, though a vacancy and an interstitial in it can take opposite charges. Damage counts as lasting if it's still there at the end, however small the barrier to its healing, so much of it may not survive at room temperature. A stronger kick doesn't always leave more damage, and a narrow window of damage can be missed between the kicks that were tried, or below them.", "tests_of_the_method": "The cell's size, the friction and the rules for ending a trajectory were tested without DFT, on 180 thresholds in eight classical models of Si, diamond, SiC, GaN, CdTe, quartz and MgO, against longer runs in cells of about 4,000 atoms with no friction, and with the damage relaxed in both. Of the thresholds for any damage, 60% were the same and 86% within 20%, but 8% differed by over a factor of 1.5, and those for a vacancy and an interstitial did about as well. In the same models a search in steps of 9.5% found a lower window of damage in a tenth of the cases, a median 30% lower. The PAW files' errors at short range are from two free atoms' energy in r²SCAN, in VASP at 400 eV, less that with all electrons, in PySCF. Of 24 relaxed vacancy–interstitial pairs that were drawn at random (in Al2O3, AlN, GaAs, Ge, MgO, Si3N4, SiC, SiGe, SiO2), and run for 0.5 ps at about 250 K, 24 lasted. ", "lab_check": "In crystals of this sort these thresholds haven't been checked against measurements. In oxides, the same method's least thresholds for O came out 60% and 72% under two measured ones.", "crystal_in_r²SCAN": {"name": "WSe2 (2H structure)", "axes_in_which_directions_are_indexed_Å": {"a": [3.305, 0.0, 0.0], "b": [-1.653, 2.863, 0.0], "c": [0.0, 0.0, 13.18]}, "volume_per_atom_Å³": 20.78, "masses_Da": {"W": 183.84, "Se": 78.97}, "shortest_distance_between_the_supercell's_images_Å": 15.8, "the_struck_atom's_bonds_Å": {"Se": [2.53, 2.53, 2.53, 2.53, 2.53, 2.53]}, "note": "The cell, and so its axes and volume, are r²SCAN+rVV10's.", "the_struck_atom's_Bader_charge": 1.09, "mean_Bader_charges": {"W": 1.09, "Se": -0.55}}, "direction": {"name": "random direction 3, along [1 −0.71 −0.29 −0.73], 24° from pointing at a bonded neighbour", "unit_vector": [0.453, -0.11, -0.885], "atoms_near_its_line": [{"element": "Se", "ahead_Å": 0.83, "aside_Å": 2.39}, {"element": "Se", "ahead_Å": 1.26, "aside_Å": 2.19}, {"element": "Se", "ahead_Å": 2.33, "aside_Å": 1.0}, {"element": "Se", "ahead_Å": 4.36, "aside_Å": 2.3}]}, "threshold_displacement_energy_in_r²SCAN": {"for_any_lasting_damage": {"eV": 26.0, "between_eV": [24.8, 27.1]}, "for_a_vacancy_and_an_interstitial": {"eV": 31.1, "between_eV": [29.7, 32.6]}, "about": "Each is the middle of the two kicks that it lies between. The second needs an empty site: one that is left over when as many sites as possible are each given an atom of their own, within 0.8 of their shortest bond, or 0.65 for an atom of another element that has a nearer site. The second is usually sought up to three times the first, or 153 eV. The first also counts switched bonds and swapped atoms, if they cost over 0.5 eV. Either counts damage among any of the crystal's elements, and not only the struck one."}, "kicks_tried_in_r²SCAN": [{"kick_eV": 6.91, "outcome": "no damage: the crystal healed", "farthest_move_of_the_struck_atom_Å": 0.81, "most_kinetic_energy_of_another_atom_eV": 2.3, "fs": 142, "steps": 26, "drift_in_energy_as_percent_of_the_kick": 0.1}, {"kick_eV": 11.9, "outcome": "no damage: the crystal healed", "farthest_move_of_the_struck_atom_Å": 1.18, "most_kinetic_energy_of_another_atom_eV": 4.5, "fs": 233, "steps": 47, "drift_in_energy_as_percent_of_the_kick": -0.5}, {"kick_eV": 17.2, "outcome": "no damage: the crystal healed", "farthest_move_of_the_struck_atom_Å": 2.63, "most_kinetic_energy_of_another_atom_eV": 6.9, "fs": 548, "steps": 101, "drift_in_energy_as_percent_of_the_kick": -0.4}, {"kick_eV": 20.6, "outcome": "no damage: the crystal healed", "farthest_move_of_the_struck_atom_Å": 3.09, "most_kinetic_energy_of_another_atom_eV": 8.5, "fs": 578, "steps": 106, "drift_in_energy_as_percent_of_the_kick": -0.8}, {"kick_eV": 24.8, "outcome": "no damage: the crystal healed", "farthest_move_of_the_struck_atom_Å": 4.26, "most_kinetic_energy_of_another_atom_eV": 10.5, "fs": 849, "steps": 149, "drift_in_energy_as_percent_of_the_kick": -1.2}, {"kick_eV": 27.1, "outcome": "damage with no empty site (atoms between sites or sharing one: 1 Se and 1 W)", "farthest_move_of_the_struck_atom_Å": 4.27, "most_kinetic_energy_of_another_atom_eV": 11.5, "stored_energy_eV": 8.57, "fs": 1565, "steps": 244, "drift_in_energy_as_percent_of_the_kick": -2.4}, {"kick_eV": 29.7, "outcome": "damage with no empty site (atoms on another element's site: 1 W; atoms that are shifted, but keep their neighbours: 1 Se)", "farthest_move_of_the_struck_atom_Å": 4.13, "most_kinetic_energy_of_another_atom_eV": 12.7, "stored_energy_eV": 8.58, "fs": 1648, "steps": 260, "drift_in_energy_as_percent_of_the_kick": -2.3}, {"kick_eV": 32.6, "outcome": "damage (empty sites: 1 Se and 1 W; atoms between sites or sharing one: 2 Se and 1 W)", "farthest_move_of_the_struck_atom_Å": 4.26, "most_kinetic_energy_of_another_atom_eV": 14.1, "stored_energy_eV": 15.26, "fs": 916, "steps": 152, "drift_in_energy_as_percent_of_the_kick": -0.8}, {"kick_eV": 35.7, "outcome": "damage (empty sites: 1 Se; atoms between sites or sharing one: 1 Se and 1 W; atoms that are shifted, but keep their neighbours: 1 Se)", "farthest_move_of_the_struck_atom_Å": 4.4, "most_kinetic_energy_of_another_atom_eV": 15.5, "stored_energy_eV": 14.26, "fs": 1723, "steps": 263, "drift_in_energy_as_percent_of_the_kick": -1.5}], "course_of_the_weakest_damaging_kick_in_r²SCAN": {"kick_eV": 27.1, "columns": ["fs", "the struck atom's distance from its site, Å", "its kinetic energy, eV", "the cell's potential energy, eV"], "rows": [[9.45, 0.49, 23.78, 3.22], [14.04, 0.71, 19.69, 6.72], [19.18, 0.93, 14.14, 9.9], [27.89, 1.22, 7.84, 8.93], [43.15, 1.6, 5.44, 9.81], [63.25, 2.07, 5.22, 14.15], [95.34, 2.78, 3.84, 19.72], [140.98, 3.51, 1.59, 20.0], [209.9, 3.99, 0.65, 18.2], [317.77, 4.27, 1.01, 17.79], [469.7, 3.8, 0.61, 16.15], [709.7, 3.89, 0.14, 15.38], [1062.2, 3.12, 0.57, 12.7]], "highest_potential_energy": {"eV": 20.95, "as_percent_of_the_kick": 77, "fs": 171.0, "the_struck_atom's_distance_from_its_site_Å": 3.79}, "most_kinetic_energy_of_another_atom": {"element": "Se", "eV": 11.54, "fs": 34.6}, "closest_approaches_Å": {"Se–Se": 2.0, "Se–W": 1.86, "W–W": 2.3}, "error_of_the_PAW_files_for_two_free_atoms_that_close_as_percent_of_the_kick": {"Se–Se": 0.0, "Se–W": -0.1, "W–W": 0.3}}, "what_it_leaves_in_r²SCAN": {"kick_eV": 27.1, "the_struck_atom_ends": "between sites, 3.4 Å from its start", "empty_sites": [], "atoms_out_of_place": 2, "those_atoms": [{"atom": "the struck W (number 0)", "moved_Å": 3.39, "nearest_site": "Se", "from_that_site_Å": 1.02, "neighbours_Å": [["Se", 2.35], ["W", 2.48], ["W", 2.56], ["Se", 2.56], ["Se", 2.67], ["Se", 3.05], ["W", 3.41], ["Se", 3.41]]}, {"atom": "another Se (number 94)", "moved_Å": 1.39, "nearest_site": "W", "from_that_site_Å": 1.21, "neighbours_Å": [["W", 2.35], ["Se", 2.53], ["Se", 2.76], ["W", 2.86], ["W", 3.24]]}], "atoms_that_took_a_like_atom's_site": 0, "stored_energy_eV": 8.57, "stored_as_percent_of_the_kick": 32}, "what_the_weakest_kick_that_empties_a_site_leaves_in_r²SCAN": {"kick_eV": 32.6, "the_struck_atom_ends": "sharing a site of Se with an atom of Se, 3.8 Å from its start", "empty_sites": [{"element": "W", "from_the_struck_atom's_site_Å": 0.0}, {"element": "Se", "from_the_struck_atom's_site_Å": 2.53}], "atoms_out_of_place": 3, "those_atoms": [{"atom": "the struck W (number 0)", "moved_Å": 3.78, "nearest_site": "Se", "from_that_site_Å": 1.5, "from_the_nearest_empty_site_or_its_periodic_image_Å": 3.78, "shares_that_site_with_number": 94, "neighbours_Å": [["Se", 2.27], ["Se", 2.46], ["Se", 2.52], ["W", 2.6], ["Se", 2.65], ["W", 3.37], ["Se", 3.47]]}, {"atom": "another Se (number 4)", "moved_Å": 3.72, "nearest_site": "Se", "from_that_site_Å": 1.78, "from_the_nearest_empty_site_or_its_periodic_image_Å": 5.95, "neighbours_Å": [["Se", 2.3], ["Se", 2.37]]}, {"atom": "another Se (number 94)", "moved_Å": 0.87, "nearest_site": "Se", "from_that_site_Å": 0.87, "from_the_nearest_empty_site_or_its_periodic_image_Å": 2.16, "shares_that_site_with_number": 0, "neighbours_Å": [["W", 2.27], ["W", 2.58], ["Se", 2.76], ["Se", 2.82], ["Se", 2.9], ["W", 3.46]]}], "atoms_that_took_a_like_atom's_site": 1, "stored_energy_eV": 15.26, "stored_as_percent_of_the_kick": 47}, "energies_by_method": {"about": "Single points in VASP, without spin, on the r²SCAN structures from the kick of 27.1 eV, each less the perfect cell's energy in the same method. They show how far the methods agree on the energies behind the threshold, and aren't thresholds themselves.", "potential_energy_of_its_highest_frame": {"r²SCAN": {"eV": 20.95}, "PBEsol": {"eV": 19.59, "percent_over_r²SCAN": -6.5}, "RPBE": {"eV": 20.09, "percent_over_r²SCAN": -4.1}, "HSE06": {"eV": 22.12, "percent_over_r²SCAN": 5.6}, "with_other_settings": {"r²SCAN on four k-points": {"eV": 20.89, "percent_over_r²SCAN": -0.3}}, "the_methods_agree_on_its_sign": true}, "energy_stored_in_the_relaxed_damage": {"r²SCAN": {"eV": 8.57}, "PBEsol": {"eV": 8.12, "percent_over_r²SCAN": -5.2}, "RPBE": {"eV": 8.24, "percent_over_r²SCAN": -3.8}, "HSE06": {"eV": 9.12, "percent_over_r²SCAN": 6.5}, "with_other_settings": {"r²SCAN on four k-points": {"eV": 8.65, "percent_over_r²SCAN": 0.9}}, "the_methods_agree_on_its_sign": true}, "spin": "In r²SCAN, a start from parallel moments on the atoms around the damage finds no lower state with spin."}, "projectiles_from_r²SCAN's_threshold_for_any_damage": {"about": "The least energy with which each could hand a free atom of this element 26.0 eV, in one head-on collision. These aren't a real ion's thresholds: it loses energy on its way in and pushes on several atoms at once, but in a compound can hand on more by way of another element's atom.", "ions_eV": {"H": 1200.0, "He": 312.0, "B": 124.0, "F": 76.6, "Ar": 44.3, "As": 31.6, "Xe": 26.7}, "electron_keV": 1070.0}, "doubts": ["Some of these results are doubtful; see the notes after them."], "structures": {"about": "Lengths are in Å, positions are Cartesian, and atoms are counted from 0.", "primitive_cell": {"symbols": ["W", "W", "Se", "Se", "Se", "Se"], "cell": [[3.3054, 0.0, 0.0], [-1.6527, 2.8625, 0.0], [0.0, 0.0, 13.1797]], "positions": [[0.0, 1.9084, 3.2949], [1.6527, 0.9542, 9.8848], [0.0, 1.9084, 8.2177], [1.6527, 0.9542, 4.962], [1.6527, 0.9542, 1.6278], [0.0, 1.9084, 11.5519]]}, "struck_atom_of_the_primitive_cell": 0, "supercell_in_primitive_vectors": [[3, 2, -1], [2, 3, 1], [5, 0, 0]], "struck_atom_of_the_supercell": {"number": 0, "starts_at": [0.0, 1.909, 3.295]}, "supercell_after_the_kick_of_27.1_eV": {"symbols": ["W", "W", "Se", "Se", "Se", "Se", "W", "W", "Se", "Se", "Se", "Se", "W", "W", "Se", "Se", "Se", "Se", "W", "W", "Se", "Se", "Se", "Se", "W", "W", "Se", "Se", "Se", "Se", "W", "W", "Se", "Se", "Se", "Se", "W", "W", "Se", "Se", "Se", "Se", "W", "W", "Se", "Se", "Se", "Se", "W", "W", "Se", "Se", "Se", "Se", "W", "W", "Se", "Se", "Se", "Se", "W", "W", "Se", "Se", "Se", "Se", "W", "W", "Se", "Se", "Se", "Se", "W", "W", "Se", "Se", "Se", "Se", "W", "W", "Se", "Se", "Se", "Se", "W", "W", "Se", "Se", "Se", "Se", "W", "W", "Se", "Se", "Se", "Se", "W", "W", "Se", "Se", "Se", "Se", "W", "W", "Se", "Se", "Se", "Se", "W", "W", "Se", "Se", "Se", "Se", "W", "W", "Se", "Se", "Se", "Se", "W", "W", "Se", "Se", "Se", "Se", "W", "W", "Se", "Se", "Se", "Se", "W", "W", "Se", "Se", "Se", "Se", "W", "W", "Se", "Se", "Se", "Se", "W", "W", "Se", "Se", "Se", "Se"], "cell": [[6.6108, 5.7251, -13.1797], [1.6527, 8.5876, 13.1797], [16.5269, 0.0, 0.0]], "positions": [[-0.26, 4.8, 1.54], [1.66, 0.95, 9.88], [0.0, 1.9, 8.21], [1.6, 0.99, 4.83], [1.75, 0.88, 1.5], [0.0, 1.91, 11.55], [3.33, 1.84, 3.3], [4.96, 0.95, 9.9], [3.31, 1.9, 8.22], [4.97, 0.94, 4.97], [4.98, 0.96, 1.6], [3.3, 1.91, 11.55], [1.54, 4.9, 3.35], [3.31, 3.81, 9.88], [1.66, 4.77, 8.22], [3.24, 3.77, 4.95], [3.22, 3.82, 1.7], [1.65, 4.76, 11.55], [6.59, 1.92, 3.3], [8.27, 0.95, 9.91], [6.62, 1.9, 8.24], [8.23, 0.97, 4.96], [8.24, 0.98, 1.63], [6.61, 1.91, 11.56], [4.91, 4.78, 3.31], [6.62, 3.81, 9.89], [4.96, 4.76, 8.22], [6.58, 3.83, 4.96], [6.58, 3.84, 1.64], [4.96, 4.77, 11.55], [3.25, 7.64, 3.27], [4.96, 6.67, 9.88], [3.31, 7.63, 8.22], [4.9, 6.69, 4.95], [4.92, 6.67, 1.63], [3.31, 7.63, 11.54], [9.88, 1.92, 3.3], [11.58, 0.95, 9.89], [9.92, 1.9, 8.23], [11.48, 0.92, 4.98], [11.49, 0.95, 1.6], [9.93, 1.91, 11.56], [8.24, 4.78, 3.3], [9.92, 3.82, 9.89], [8.27, 4.77, 8.22], [9.9, 3.83, 4.96], [9.93, 3.84, 1.65], [8.26, 4.78, 11.55], [6.56, 7.64, 3.29], [8.27, 6.68, 9.88], [6.61, 7.63, 8.22], [8.22, 6.69, 4.96], [8.23, 6.69, 1.64], [6.61, 7.63, 11.54], [4.9, 10.49, 3.27], [6.61, 9.54, 9.88], [4.96, 10.49, 8.22], [6.56, 9.55, 4.94], [6.57, 9.53, 1.62], [4.97, 10.49, 11.55], [13.13, 1.8, 3.31], [14.88, 0.95, 9.88], [13.22, 1.9, 8.22], [14.89, 1.0, 4.79], [14.7, 0.86, 1.53], [13.23, 1.91, 11.55], [11.59, 4.79, 3.32], [13.22, 3.81, 9.89], [11.57, 4.77, 8.22], [13.2, 3.73, 5.0], [13.4, 3.8, 1.74], [11.57, 4.77, 11.55], [9.88, 7.64, 3.3], [11.57, 6.68, 9.89], [9.92, 7.63, 8.22], [11.52, 6.69, 4.99], [11.53, 6.68, 1.65], [9.92, 7.63, 11.55], [8.22, 10.51, 3.27], [9.92, 9.54, 9.89], [8.27, 10.5, 8.22], [9.86, 9.57, 4.95], [9.87, 9.54, 1.63], [8.26, 10.5, 11.55], [6.56, 13.32, 3.23], [8.27, 12.41, 9.88], [6.62, 13.36, 8.21], [8.22, 12.44, 4.92], [8.22, 12.39, 1.58], [6.62, 13.36, 11.55], [14.83, 5.02, 3.54], [16.53, 3.81, 9.88], [14.87, 4.77, 8.22], [16.46, 4.08, 5.14], [16.66, 2.63, 2.34], [14.88, 4.77, 11.55], [13.14, 7.69, 3.33], [14.88, 6.68, 9.89], [13.22, 7.64, 8.23], [14.82, 6.93, 5.07], [14.79, 6.89, 1.55], [13.22, 7.63, 11.55], [11.52, 10.53, 3.28], [13.22, 9.54, 9.9], [11.58, 10.5, 8.23], [13.15, 9.62, 4.96], [13.16, 9.58, 1.63], [11.57, 10.5, 11.56], [9.87, 13.34, 3.24], [11.57, 12.4, 9.9], [9.93, 13.36, 8.22], [11.51, 12.45, 4.94], [11.55, 12.41, 1.6], [9.92, 13.36, 11.55], [16.48, 7.72, 3.28], [18.18, 6.67, 9.88], [16.53, 7.64, 8.23], [18.14, 6.78, 4.98], [18.08, 6.76, 1.51], [16.53, 7.62, 11.55], [14.83, 10.53, 3.29], [16.53, 9.54, 9.9], [14.88, 10.5, 8.24], [16.5, 9.61, 4.95], [16.48, 9.62, 1.6], [14.88, 10.49, 11.57], [13.2, 13.38, 3.28], [14.89, 12.4, 9.92], [13.24, 13.35, 8.24], [14.84, 12.43, 4.95], [14.84, 12.43, 1.62], [13.22, 13.36, 11.57], [18.14, 10.52, 3.27], [19.84, 9.54, 9.88], [18.18, 10.49, 8.22], [19.8, 9.55, 4.93], [19.79, 9.55, 1.61], [18.19, 10.48, 11.56], [16.49, 13.37, 3.29], [18.19, 12.39, 9.89], [16.53, 13.35, 8.25], [18.14, 12.41, 4.95], [18.13, 12.42, 1.61], [16.57, 13.35, 11.58], [19.77, 13.36, 3.28], [21.5, 12.4, 9.88], [19.84, 13.36, 8.22], [21.44, 12.41, 4.93], [21.41, 12.38, 1.6], [19.84, 13.35, 11.55]]}}, "notes_on_the_results": {"doubts": ["At 27.1 eV a site of W is filled only by an atom of Se that is 0.48 bonds from it, and could also be called empty, so the threshold for a vacancy may rest on our rule for an empty site.", "At 29.7 eV a site of W is filled only by an atom of Se that is 0.49 bonds from it, and could also be called empty, so the threshold for a vacancy may rest on our rule for an empty site."]}, "run_times": ["r²SCAN+rVV10 relaxation of the crystal's own cell in VASP (6 atoms): 767 s on 16 vCPUs (AMD EPYC).", "r²SCAN relaxation in VASP (150 atoms): 704 s on 32 vCPUs (AMD EPYC).", "a leg of a r²SCAN trajectory in VASP, 14 runs (150 atoms): 1,388 to 7,324 s each on 32 vCPUs (AMD EPYC, Intel Xeon).", "r²SCAN relaxation after a trajectory, in VASP, 4 runs (150 atoms): 495 to 999 s each on 32 vCPUs (AMD EPYC).", "single points in VASP (r²SCAN, PBEsol, RPBE), 3 runs (150 atoms): 282 to 440 s each on 32 vCPUs (AMD EPYC).", "single point in VASP (r²SCAN), 4 runs (150 atoms): 334 to 1,268 s each on 32 vCPUs (AMD EPYC, Intel Xeon).", "single points in VASP (r²SCAN, HSE06), 3 runs (150 atoms): 3,413 to 5,380 s each on 32 vCPUs (AMD EPYC, Intel Xeon).", "r²SCAN single point in VASP, with Bader's charges by critic2 (150 atoms): 245 s on 32 vCPUs (AMD EPYC)."]}